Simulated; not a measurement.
{"formula": "Au4AlSn", "space_group": "C2/m", "property": "relaxed structure and formation energy", "method": {"name": "r²SCAN", "program": "dft", "known_error": "On alloys and other crystals with few anions or none in our tests, it missed measured formation enthalpies by 0.05 eV per atom and volumes by 1.5% on average. Its competing phases and elements may have used any of our builds. Put on one zero, their energies agreed within 0.13 meV per atom in nine of ten, but about one magnetic run in fifty ended in another state."}, "notes": ["A learned potential took the relaxation's first steps, and DFT finished it. No distortion of lower symmetry was looked for, except any that an order of spins or orbitals brings, so the crystal may be unstable against one.", "The values with spin–orbit coupling rest on a further run, with no atom moved. All the others leave it out.", "The hull is built from a list of measured and predicted phases of these elements, in the same method. Most of those were relaxed by a learned potential and then loosely by DFT, which in a few left the potential's cell as it was.", "In our tests the cohesive energies of 22 transition metals missed by 0.4 eV per atom on average, and a compound carries its elements' errors in proportion.", "The states at the Fermi level are averaged over about 0.1 eV.", "A label such as Au1 counts that element's sites, in the structure's order.", "The formation energy is relative to fcc Au, fcc Al and grey Sn.", "Our list of phases has no other structure of this formula, so none was compared.", "r²SCAN puts grey tin, the reference for Sn, about 0.1 eV per atom too far below white tin, the metal (against the real difference in Mehl et al., arXiv:2010.07168). So a metal's formation energy can be about 0.1 eV too high for each Sn atom, as our fit to measured intermetallics also finds, with a wide scatter. That changes its energy above the hull only where elemental Sn is a competing phase."], "values": {"formation_energy_eV_per_atom": -0.145, "energy_above_hull_meV_per_atom": 69, "cohesive_energy_eV_per_atom": 3.57, "band_gap_eV": 0.0, "states_at_fermi_level_per_eV_per_atom": 0.27, "unenhanced_sommerfeld_coefficient_mJ_per_K2_per_mol_of_atoms": 0.65, "density_g_per_cm3": 13.99, "volume_Å3_per_atom": 18.47, "magnetic_order": "none", "formation_energy_with_spin_orbit_eV_per_atom": -0.149, "band_gap_with_spin_orbit_eV": 0.0, "states_at_fermi_level_with_spin_orbit_per_eV_per_atom": 0.28, "dimensions_of_bonding": 3, "is_polar": false, "nearest_neighbours_Å": {"Au–Al": 2.64, "Au–Sn": 2.88}, "neighbours": {"Au1": "1 Al at 2.68 Å, 5 Au at 2.88 to 3.02 Å and 4 Sn (2 at 2.94, 1 at 2.95 and 1 at 3.10 Å)", "Au2": "4 Al (1 at 2.64, 2 at 2.86 and 1 at 3.22 Å), 5 Au at 2.68 to 3.01 Å and 1 Sn at 2.88 Å", "Al": "10 Au (8 at 2.64 to 2.86 and 2 at 3.22 Å)", "Sn": "10 Au at 2.88 to 3.10 Å"}, "shortest_distances_of_other_pairs_Å": {"Al–Al": 3.64, "Sn–Sn": 3.64}, "lowest_mixture_of_other_formulas": [{"formula": "Au8Al3", "space_group": "R-3c", "share_of_atoms": 0.458, "formation_energy_eV_per_atom": -0.274, "structure_is_from": "the Materials Project"}, {"formula": "AuSn", "space_group": "P6_3/mmc", "share_of_atoms": 0.333, "formation_energy_eV_per_atom": -0.13, "structure_is_from": "the Materials Project"}, {"formula": "Au4Al", "space_group": "P2_13", "share_of_atoms": 0.208, "formation_energy_eV_per_atom": -0.212, "structure_is_from": "the Materials Project"}], "energy_above_that_mixture_meV_per_atom": 69}, "structure": {"cell": {"a": 5.246, "b": 5.054, "c": 8.367, "beta": 92.38}, "sites": [["Au", "4i", 0.0289, 0, 0.6804], ["Au", "4i", 0.4485, 0, 0.1556], ["Al", "2a", 0, 0, 0], ["Sn", "2d", 0, 0.5, 0.5]], "relaxed_in": "r²SCAN", "before_relaxation": {"source": "a calculated one from the Alexandria database", "space_group": "C2/m", "cell": {"a": 5.17, "b": 5.122, "c": 8.607, "beta": 92.4}, "sites": [["Au", "4i", 0.0267, 0, 0.6816], ["Au", "4i", 0.4527, 0, 0.1542], ["Al", "2a", 0, 0, 0], ["Sn", "2d", 0, 0.5, 0.5]]}}, "notes_on_the_results": {"notes": ["No lower state came from starting with parallel spins."]}, "run_times": {"relaxation_and_ground_state": ["The learned potential PET-MAD, first guess at the structure, which DFT may not use (6 atoms): 14 s on 4 vCPUs (AMD EPYC).", "r²SCAN single point, 5 runs (6 atoms): from 8 s (300 k-points, light settings) to 25 s (784 k-points) on 4 vCPUs, summing to 73 s.", "r²SCAN relaxation, 2 runs (6 atoms, 6 steps): 12 s (384 k-points) and 17 s (784 k-points) on 16 vCPUs (AMD EPYC).", "r²SCAN single point with band energies (6 atoms, 432 k-points, bands at 536 k-points): 9 s on 16 vCPUs (AMD EPYC).", "r²SCAN single point with density of states (6 atoms, 180 k-points, 1,440-point k-mesh for the density of states): 8 s on 16 vCPUs (AMD EPYC).", "r²SCAN+SOC single point with density of states (6 atoms, 180 k-points, 1,440-point k-mesh for the density of states): 24 s on 16 vCPUs (AMD EPYC).", "Together these used 24 vCPU-minutes."]}}